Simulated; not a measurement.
{"formula": "Cs2HgOH", "space_group": "P2_1/m", "property": "relaxed structure and formation energy", "method": {"name": "r²SCAN+rVV10", "program": "dft"}, "notes": ["A learned potential took the relaxation's first steps, and DFT finished it. No distortion of lower symmetry was looked for, except any that an order of spins or orbitals brings, so the crystal may be unstable against one.", "The values with spin–orbit coupling rest on a further run, with no atom moved. All the others leave it out.", "The hull is built from a list of measured and predicted phases of these elements, in the same method. Most of those were relaxed by a learned potential and then loosely by DFT, which in a few left the potential's cell as it was.", "The states at the Fermi level are averaged over about 0.1 eV.", "The formation energy leaves out zero-point energy, which matters with so much hydrogen.", "A label such as Cs1 counts that element's sites, in the structure's order.", "The formation energy is relative to bcc Cs, solid Hg, O₂ molecules and H₂ molecules.", "Our list of phases has no other structure of this formula, so none was compared."], "values": {"formation_energy_eV_per_atom": -0.893, "energy_above_hull_meV_per_atom": 84, "cohesive_energy_eV_per_atom": 2.39, "band_gap_eV": 0.0, "states_at_fermi_level_per_eV_per_atom": 0.47, "unenhanced_sommerfeld_coefficient_mJ_per_K2_per_mol_of_atoms": 1.1, "density_g_per_cm3": 5.0, "volume_Å3_per_atom": 32.11, "magnetic_order": "none", "formation_energy_with_spin_orbit_eV_per_atom": -0.898, "band_gap_with_spin_orbit_eV": 0.0, "states_at_fermi_level_with_spin_orbit_per_eV_per_atom": 0.54, "dimensions_of_bonding": 3, "is_polar": false, "nearest_neighbours_Å": {"O–H": 0.97, "Cs–O": 2.82, "Cs–Hg": 3.85}, "neighbours": {"Cs1": "2 O at 3.01 Å (88° apart) and 4 Hg (1 at 3.85, 1 at 3.89 and 2 at 3.93 Å)", "Cs2": "3 O (1 at 2.82 and 2 at 3.00 Å) and 3 Hg (1 at 3.97 and 2 at 4.01 Å)", "Hg": "7 Cs at 3.85 to 4.01 Å", "O": "1 H at 0.97 Å and 5 Cs (1 at 2.82, 2 at 3.00 and 2 at 3.01 Å)", "H": "1 O at 0.97 Å"}, "lowest_mixture_of_other_formulas": [{"formula": "CsOH", "space_group": "Cmc2_1", "share_of_atoms": 0.6, "formation_energy_eV_per_atom": -1.466, "structure_is_from": "the Materials Project"}, {"formula": "CsHg", "space_group": "P-1", "share_of_atoms": 0.4, "formation_energy_eV_per_atom": -0.242, "structure_is_from": "the Materials Project"}], "energy_above_that_mixture_meV_per_atom": 84}, "structure": {"cell": {"a": 7.643, "b": 4.191, "c": 10.645, "beta": 109.69}, "sites": [["Cs", "2e", 0.1815, 0.25, 0.3641], ["Cs", "2e", 0.2152, 0.25, 0.9706], ["Hg", "2e", 0.6508, 0.25, 0.3048], ["O", "2e", 0.8275, 0.25, 0.8407], ["H", "2e", 0.6932, 0.25, 0.7992]], "relaxed_in": "r²SCAN+rVV10", "before_relaxation": {"source": "a calculated one from the Alexandria database", "space_group": "P2_1/m", "cell": {"a": 8.171, "b": 4.429, "c": 10.918, "beta": 109.46}, "sites": [["Cs", "2e", 0.1885, 0.25, 0.3615], ["Cs", "2e", 0.2033, 0.25, 0.9715], ["Hg", "2e", 0.6605, 0.25, 0.3028], ["O", "2e", 0.8341, 0.25, 0.8423], ["H", "2e", 0.7072, 0.25, 0.8048]]}}, "notes_on_the_results": {"notes": ["Weak moments appear on a coarse mesh of k-points, but not on the finest."], "on_the_method": {"known_error": "On compounds with a large volume per atom in our tests, it missed measured formation enthalpies by 0.06 eV per atom and volumes by 1.7% on average. Its competing phases and elements may have used any of our builds. Put on one zero, their energies agreed within 0.13 meV per atom in nine of ten, but about one magnetic run in fifty ended in another state."}}, "run_times": {"relaxation_and_ground_state": ["The learned potential PET-MAD, first guess at the structure, which DFT may not use (10 atoms): 12 s on 4 vCPUs (AMD EPYC).", "r²SCAN+rVV10 single point (10 atoms, 32 k-points, spin-polarised): 25 s on 4 vCPUs (Intel Xeon).", "r²SCAN+rVV10 single point, 5 runs (10 atoms): from 8 s (120 k-points, light settings) to 21 s (280 k-points, spin-polarised) on 16 vCPUs (Intel Xeon), summing to 62 s.", "r²SCAN+rVV10 relaxation, 3 runs (10 atoms, 120 k-points, spin-polarised): from 14 s to 41 s (both of those: 6 steps) on 16 vCPUs, summing to 74 s.", "r²SCAN+rVV10 single point with band energies (10 atoms, 140 k-points, bands at 234 k-points): 6 s on 16 vCPUs (AMD EPYC).", "r²SCAN+rVV10 single point with density of states (10 atoms, 70 k-points, 560-point k-mesh for the density of states): 12 s on 16 vCPUs (Intel Xeon).", "r²SCAN+rVV10+SOC single point with density of states (10 atoms, 70 k-points, 560-point k-mesh for the density of states): 39 s on 16 vCPUs (Intel Xeon).", "Together these used 54 vCPU-minutes."]}}